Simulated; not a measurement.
{"formula": "CaMg(CO3)2", "space_group": "R-3", "property": "point defect", "of": {"defect": "O vacancy"}, "method": {"name": "r²SCAN supercell at one k-point, searched from several starting structures in PBEsol, corrected for its size, and set against HSE06's band edges", "program": "VASP 6.6.1, with our DFT code for the band edges and the permittivity, and pydefect 0.10.1 for the correction", "known_error": "Seven anion vacancies' levels were 0.6 eV from measured ones on average; formation energies were 0.5 eV off for Schottky and Frenkel pairs, nearly all in halides, and a like calculation of neutral oxygen vacancies was 0.8 eV off."}, "notes": ["Charges from +2 to −2 were calculated, in a supercell of 80 atoms whose images lie 9.6 Å apart. There, at one mean-value k-point, away from Γ, VASP relaxed nine defect structures with PBEsol, and then, with r²SCAN, the best at each charge that the defect held. A relaxation stops, often at its first step in the second functional, once it is predicted to gain under 4 meV more in the first or 8 meV in the second, and that gain is counted. One that runs out of steps may have up to 50 meV left. The size correction (after Kumagai and Oba) uses a static permittivity of 6.4 to 8.0 by axis.", "The remaining notes are on the crystal's structure and ground state.", "The gap in r²SCAN is typically 20 to 30% too narrow, by our tests."], "caution": "Some of these results are doubtful; see the notes after them.", "values": {"host_band_gap_eV": 7.21, "stable_charges": [2, 1, 0, -1, -2], "transition_levels": [{"charges": "+2/+1", "above_valence_band_eV": 2.27, "below_conduction_band_eV": 4.94}, {"charges": "+1/0", "above_valence_band_eV": 2.72, "below_conduction_band_eV": 4.5}, {"charges": "0/-1", "above_valence_band_eV": 5.86, "below_conduction_band_eV": 1.35}, {"charges": "-1/-2", "above_valence_band_eV": 7.11, "below_conduction_band_eV": 0.1}], "formation_energy_with_fermi_level_at_valence_band_top_eV": {"+2": -2.51, "+1": -0.24, "0": 2.48, "-1": 8.34, "-2": 15.46}, "formation_energy_with_fermi_level_in_mid_gap_eV": 2.48, "growth_for_these_energies": {"favours_the_defect": "most", "chemical_potentials_from_elements_at_0_K_eV": {"O": -2.58}, "in_equilibrium_with": ["elemental C", "solid CaCO₃ from the Materials Project", "solid MgO from the Materials Project"]}, "opposite_growth": {"chemical_potentials_from_elements_at_0_K_eV": {"O": -1.1}, "in_equilibrium_with": ["O₂ gas at 1000 K and 1 bar"], "adds_to_formation_energy_eV": 1.48}, "unpaired_electrons": {"+2": 0, "+1": 1, "0": 0, "-1": 1, "-2": 0}, "capture_of_a_carrier": {"charge_before": 1, "captures": "electron", "zero_phonon_line_eV": 4.5, "relaxation_energy_eV": 1.94, "mean_phonon_energy_meV": 106, "huang_rhys_factor": 18.4, "classical_barrier_to_nonradiative_capture_eV": 0.84, "emission_peak_if_radiative_eV": 2.56, "emission_width_at_300_K_eV": 1.08}}, "structure": {"cell": {"a": 4.81, "c": 15.937}, "sites": [["Ca", "3a", 0, 0, 0], ["Mg", "3b", 0, 0, 0.5], ["C", "6c", 0, 0, 0.2427], ["O", "18f", 0.0342, 0.2826, 0.2437]], "relaxed_in": "r²SCAN", "starting_structure": "a measured one from the Crystallography Open Database"}, "ground_state": {"method": "r²SCAN", "program": "our DFT code", "energy_above_hull_meV_per_atom": 0, "magnetic_order": "none"}, "notes_on_the_results": {"notes": ["Aligned by the mean electrostatic potential, HSE06's valence-band top lies 0.92 eV below r²SCAN's, and its conduction-band bottom 0.47 eV above r²SCAN's, whose gap is 5.83 eV with the supercell's settings. Unless it is said below, a deep level stays put while those edges move, so its depth changes by that edge's shift.", "At a charge of +2, its nearest C (at first 1.28 Å away) moves about 0.55 Å outwards. At a charge of +1, with one unpaired electron and 93% of the atoms' spin on one C and two O, its nearest C (at first 1.28 Å away) moves about 0.1 Å outwards. At a charge of 0, its nearest C (at first 1.28 Å away) moves about 0.25 Å inwards. At a charge of −1, with one unpaired electron and 62% of the atoms' spin on one C, its nearest C (at first 1.28 Å away) moves about 0.4 Å inwards. At a charge of −2, its nearest C (at first 1.28 Å away) moves about 0.4 Å inwards.", "At a charge of +1 the defect can capture an electron from the conduction-band bottom, which frees 4.50 eV. The atoms then move, by 3.5 amu^½ Å in mass-weighted distance, and give 1.94 eV to phonons, so the emission peaks at 2.56 eV. Of that relaxation, 0.50 eV is the correction for the cell's size, mostly for the ions' polarisation beyond it. The motion and its forces are only those within the cell. By the forces that set off that motion, the phonons' mean energy is 106 meV, and so the Huang–Rhys factor is 18. That makes the band 1.07 eV wide at half its height in the cold, and 1.08 eV at 300 K. The two states' parabolas cross 0.84 eV up, which is the classical barrier to capture without light. Any error in HSE06's gap passes into these energies. Stiff modes rule the phonons' mean energy, so the Huang–Rhys factor is a lower bound. The electron is taken from its band's edge, though by this method it first traps itself in this crystal, by 1.54 eV, which would lower the zero-phonon line by as much. In our tests in GaN, this method's emission peaks were 0.15 to 0.9 eV too low.", "That near the conduction-band bottom, and at so high a charge, (−1/−2) may not lie in the gap at all, given the error of the correction for the cell's size.", "O₂ is taken as no richer than at 1000 K and 1 bar, and all else is at 0 K. With the Fermi level less than 1.25 eV above the valence-band top its energy is below zero, so it would form until it had pushed the Fermi level back.", "The level (−1/−2) lies inside r²SCAN's own conduction band, and would leave the gap if it moved with that edge to HSE06's. By this method, the last electron at a charge of −1 and −2 is bound hardly more deeply, if at all, than one that traps itself in the perfect crystal, which gains 1.54 eV with its self-interaction avoided. So it may belong or pass to the host, and those charges may not be stable. HSE06 often makes so wide a gap too narrow, by a few tenths of an eV or, in the widest, by over 2 eV, so levels may lie further from one edge or both than is given, and one just inside the true gap may be missed. The edges' error also passes into the formation energies of charged states, and of those with a shallow or localised carrier."]}, "run_times": {"this_property": ["Our DFT code, r²SCAN single point (10 atoms, 98 k-points): 5 s on 4 vCPUs (AMD EPYC).", "Our DFT code, HSE06 single point with band energies (10 atoms, 4×4×4 k-mesh, bands at 3 k-points): 19 s on 16 vCPUs (AMD EPYC).", "Our DFT code, r²SCAN single point with band energies (10 atoms, 196 k-points, bands at 4 k-points): 6 s on 4 vCPUs (AMD EPYC).", "Our DFT code, r²SCAN DFPT Γ-point phonons, permittivity and Born charges with their ground state (10 atoms, 98 k-points, further k-points of its own for the field's response): 12 s on 16 vCPUs (AMD EPYC).", "pydefect, finite-size charge corrections, 13 runs: 2 to 4 s each on 4 vCPUs, summing to 30 s.", "Its runs, timed or not, include those on the perfect crystal, and any on an element, but not those behind its hull of competing phases."]}}